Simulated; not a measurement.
{"formula": "La3ScO6", "space_group": "Cmc2_1", "property": "spin–orbit splittings at the band edges", "method": {"name": "r²SCAN with spin–orbit coupling", "program": "dft", "known_error": "In our tests on 11 semiconductors with no atom heavier than tellurium, r²SCAN's split-off energies were typically 5% under the measured ones (in Carrier and Wei, arXiv:cond-mat/0403409), while its gaps are usually too narrow, and its spin splittings have had only one test against measurement (Sakano et al., arXiv:1205.3005)."}, "notes": ["The bands, and so the gap, were made self-consistent with spin–orbit coupling, with no atom moved.", "Coordinates of k are in the reciprocal axes of the conventional cell.", "The remaining notes are on the crystal's structure and ground state.", "The gap in r²SCAN is typically 20 to 30% too narrow, by our tests."], "structure": {"cell": {"a": 9.439, "b": 11.848, "c": 5.83}, "sites": [["La", "4a", 0, 0.1046, 0], ["La", "8b", 0.1948, 0.393, 0.0387], ["Sc", "4a", 0, 0.3117, 0.5695], ["O", "4a", 0, 0.284, 0.2276], ["O", "4a", 0, 0.4599, 0.7304], ["O", "8b", 0.1539, 0.239, 0.7431], ["O", "8b", 0.1598, 0.0124, 0.2714]], "relaxed_in": "r²SCAN", "starting_structure": "a calculated one from the Alexandria database"}, "values": {"r²SCAN_gap_without_the_coupling_eV": 4.37, "r²SCAN_gap_with_the_coupling_eV": 4.36, "valence_top_at": "near k = (0.5, 0, 0)", "conduction_bottom_at": "Γ", "valence_spin_splitting_meV": 6, "conduction_spin_splitting_meV": 0, "conduction_spin_splitting_coefficient_α_eV_Å": "under 0.05"}, "ground_state": {"method": "r²SCAN", "program": "dft", "energy_above_hull_meV_per_atom": 62, "magnetic_order": "none"}, "notes_on_the_results": {"notes": ["Without the coupling, neither edge is a threefold level that lies clear of the other bands, so no split-off energy is given.", "Spins at the valence edge: the band's two branches lie 5.6 meV apart. The edge is a valley away from the k-points at which time reversal makes them meet, so it has no linear coefficient.", "Spins at the conduction edge: the band's two branches lie within 1 meV of each other. Near Γ they have no splitting that is linear in k, or one with a coefficient under 0.05 eV Å.", "The remaining notes are on the crystal's structure and ground state.", "Another structure of this formula, one from the Materials Project in space group R-3, lies 18 meV per atom below the crystal."]}, "run_times": {"this_property": ["r²SCAN+SOC single point with band energies (20 atoms, 32 k-points, with a search for the band edges over many further k-points): 87 s on 16 vCPUs (AMD EPYC)."]}}